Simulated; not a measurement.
{"formula": "Cu2B2SeS3", "space_group": "C2", "property": "elastic stiffness", "method": {"name": "r²SCAN, from the stresses under strains of about 1% with the atoms relaxed, at 0 K", "program": "dft", "known_error": "In our tests of r²SCAN on semiconductors and insulators without moments, the bulk modulus was typically 6% from the measured one (167 crystals), and the shear modulus 4%, mostly too high (57)."}, "notes": ["The constants are the independent ones, in Voigt's notation, with x along a and y in the plane of a and b.", "The first three moduli are a polycrystal's, as Hill's means of Reuss's and Voigt's bounds, and they give the sound speeds and the Debye temperature. The hydrostatic bulk modulus is a single crystal's, in the limit of zero pressure. The minimum conductivity is Cahill's estimate of what vibrations alone would carry in the same solid fully disordered, at high temperature, and isn't the crystal's.", "An elastically stable crystal can still have unstable vibrations.", "The remaining notes are on the crystal's structure and ground state.", "r²SCAN puts Cu's and Ag's filled d levels too high, so such a compound's gap is typically 0.6 to 1.1 eV too narrow, and can close."], "values": {"bulk_modulus_GPa": 116, "shear_modulus_GPa": 64.3, "young_modulus_GPa": 163, "poisson_ratio": 0.27, "elastically_stable": true, "elastic_constants_GPa": {"C11": 202, "C12": 86.4, "C13": 61.5, "C22": 174, "C23": 83.0, "C33": 204, "C44": 82.8, "C55": 54.9, "C66": 85.0, "C15": -23.2, "C25": 1.7, "C35": 16.2, "C46": -5.5}, "density_g_per_cm3": 4.57, "hydrostatic_bulk_modulus_GPa": 116, "bulk_modulus_bounds_GPa": [116, 116], "shear_modulus_bounds_GPa": [60.9, 67.8], "universal_anisotropy_index": 0.56, "bulk_over_shear_modulus": 1.8, "young_moduli_along_x_y_z_GPa": [143, 119, 155], "linear_compressibilities_along_x_y_z_per_TPa": [2.86, 2.99, 2.8], "longitudinal_sound_speed_km_per_s": 6.64, "transverse_sound_speed_km_per_s": 3.75, "mean_sound_speed_km_per_s": 4.17, "debye_temperature_K": 507, "minimum_lattice_thermal_conductivity_W_per_m_K": 1.3}, "structure": {"cell": {"a": 10.436, "b": 5.014, "c": 5.116, "beta": 118.37}, "sites": [["Cu", "4c", 0.1335, 0, 0.8728], ["B", "4c", 0.1283, 0.5226, 0.3879], ["Se", "2a", 0, 0.3104, 0], ["S", "2b", 0, 0.7168, 0.5], ["S", "4c", 0.2499, 0.7674, 0.3059]], "relaxed_in": "r²SCAN", "starting_structure": "a calculated one from the Open Quantum Materials Database"}, "ground_state": {"method": "r²SCAN", "program": "dft", "energy_above_hull_meV_per_atom": 21, "magnetic_order": "none"}, "run_times": {"this_property": ["r²SCAN relaxation in a fixed cell for the elastic constants, 9 runs (8 atoms, 144 k-points): from 14 s (4 steps) to 99 s (5 steps) on 4 vCPUs, summing to 5.5 min."]}}